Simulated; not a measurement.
{"series": "Exchange of X in GaMe2X with H2O, in the gas", "what_changes": "the ligand X", "about": "These values are gathered from the members' own records, and the series may have further members that aren't given here. A pair of members is compared in the methods that have both. The methods disagree on it if two put it in opposite orders, each by more than any stated margin, and it's otherwise too close to tell if one is within that margin. Signs are counted likewise. A percentage is null where the mean size is within the margin. Agreement between methods doesn't show that they're right.", "quantities": [{"quantity": "the reaction's enthalpy at 298 K, in kJ/mol", "methods_and_checks": ["Single points, in Gaussian bases, on PBE0-D3(BJ) structures, with shared vibrational and spin–orbit terms. CCSD(T) is in a triple-zeta basis, with MP2's correction to quadruple zeta. A member may never have been made. The check that follows covers only the members that are marked as within it. On 30 measured exchange enthalpies (nearly all the mean, per ligand, of replacing all of a centre's halides, methyls or hydrides with HF or water), ωB97M-V is off by a mean of 5 kJ/mol (11%), and passes the marks that were set beforehand."], "members": [{"member": "GaMe3 (X = Me)", "ωB97M-V": -83.8, "PBE0-D3(BJ)": -80.7, "r²SCAN-D4": -91.0, "ωB97M(2)": -87.9, "CCSD(T)": -85.5}, {"member": "GaMe2Cl (X = Cl)", "ωB97M-V": 64.9, "PBE0-D3(BJ)": 69.1, "r²SCAN-D4": 64.0, "ωB97M(2)": 61.9, "CCSD(T)": 61.6}, {"member": "GaMe2(OiPr) (X = OiPr, isopropoxo)", "ωB97M-V": 2.2, "PBE0-D3(BJ)": 1.9, "r²SCAN-D4": 1.9, "ωB97M(2)": 3.3, "CCSD(T)": 5.3}], "agreement": {"margin": 4.0, "all methods": {"on_each_member's_sign": {"agree": 2, "disagree": 0, "too_close_to_tell": 1}, "on_each_pair's_order": {"agree": 3, "disagree": 0}}, "PBE0-D3(BJ) against ωB97M-V": {"on_each_member's_sign": {"agree": 2, "disagree": 0, "too_close_to_tell": 1}, "on_each_pair's_order": {"agree": 3, "disagree": 0}, "mean_difference": 2.33, "mean_absolute_difference_as_percent_of_the_mean_size": 5.0, "mean_absolute_difference_in_changes_between_members_as_percent_of_their_mean_size": 3.0}, "r²SCAN-D4 against ωB97M-V": {"on_each_member's_sign": {"agree": 2, "disagree": 0, "too_close_to_tell": 1}, "on_each_pair's_order": {"agree": 3, "disagree": 0}, "mean_difference": -2.8, "mean_absolute_difference_as_percent_of_the_mean_size": 5.6, "mean_absolute_difference_in_changes_between_members_as_percent_of_their_mean_size": 4.6}, "ωB97M(2) against ωB97M-V": {"on_each_member's_sign": {"agree": 2, "disagree": 0, "too_close_to_tell": 1}, "on_each_pair's_order": {"agree": 3, "disagree": 0}, "mean_difference": -2.0, "mean_absolute_difference_as_percent_of_the_mean_size": 5.4, "mean_absolute_difference_in_changes_between_members_as_percent_of_their_mean_size": 3.5}, "CCSD(T) against ωB97M-V": {"on_each_member's_sign": {"agree": 2, "disagree": 0, "too_close_to_tell": 1}, "on_each_pair's_order": {"agree": 3, "disagree": 0}, "mean_difference": -0.633, "mean_absolute_difference_as_percent_of_the_mean_size": 5.4, "mean_absolute_difference_in_changes_between_members_as_percent_of_their_mean_size": 4.3}}}, {"quantity": "the saddle point's enthalpy over the separate reactants at 298 K, in kJ/mol", "methods_and_checks": ["Single points, in Gaussian bases, on PBE0-D3(BJ) structures, with shared vibrational and spin–orbit terms. CCSD(T) is in a triple-zeta basis, with MP2's correction to quadruple zeta. A member may never have been made. The check that follows covers only the members that are marked as within it. A check on 9 measured activation energies (of β-hydride elimination from alkyls of B, Al and Ga, and of the decay of SiH4, Si2H6 and GeH4) missed its marks, as only 5 gave a saddle in PBE0. With ωB97M-V added for such saddles, 9 of the same cases give one, and ωB97M-V is off by a mean of 10 kJ/mol (6.3%), and most on Si2H6, whose saddle lies under its products. Its changes between like molecules are 83% off, and too few are clear for a verdict. Any complex of the two reactants isn't calculated here. Where a Lewis acid meets a base such as NH3 or H2O, the barrier from their complex can be higher by 100 kJ/mol or more."], "members": [{"member": "GaMe3 (X = Me)", "ωB97M-V": 46.9, "PBE0-D3(BJ)": 37.8, "r²SCAN-D4": 25.8, "ωB97M(2)": 48.0, "CCSD(T)": 49.5}, {"member": "GaMe2(OiPr) (X = OiPr, isopropoxo)", "note": "The saddle lies below the separate reactants, which first bind to each other. In enthalpy the saddle lies below the separate products, so parting those takes more than this barrier.", "ωB97M-V": -38.0, "PBE0-D3(BJ)": -43.1, "r²SCAN-D4": -50.2, "ωB97M(2)": -36.3, "CCSD(T)": -36.3}], "agreement": {"margin": 4.0, "all methods": {"on_each_member's_sign": {"agree": 2, "disagree": 0}, "on_each_pair's_order": {"agree": 1, "disagree": 0}}, "PBE0-D3(BJ) against ωB97M-V": {"on_each_member's_sign": {"agree": 2, "disagree": 0}, "on_each_pair's_order": {"agree": 1, "disagree": 0}, "mean_difference": -7.1, "mean_absolute_difference_as_percent_of_the_mean_size": 16.7, "mean_absolute_difference_in_changes_between_members_as_percent_of_their_mean_size": 4.7}, "r²SCAN-D4 against ωB97M-V": {"on_each_member's_sign": {"agree": 2, "disagree": 0}, "on_each_pair's_order": {"agree": 1, "disagree": 0}, "mean_difference": -16.6, "mean_absolute_difference_as_percent_of_the_mean_size": 39.2, "mean_absolute_difference_in_changes_between_members_as_percent_of_their_mean_size": 10.5}, "ωB97M(2) against ωB97M-V": {"on_each_member's_sign": {"agree": 2, "disagree": 0}, "on_each_pair's_order": {"agree": 1, "disagree": 0}, "mean_difference": 1.4, "mean_absolute_difference_as_percent_of_the_mean_size": 3.3, "mean_absolute_difference_in_changes_between_members_as_percent_of_their_mean_size": 0.7}, "CCSD(T) against ωB97M-V": {"on_each_member's_sign": {"agree": 2, "disagree": 0}, "on_each_pair's_order": {"agree": 1, "disagree": 0}, "mean_difference": 2.15, "mean_absolute_difference_as_percent_of_the_mean_size": 5.1, "mean_absolute_difference_in_changes_between_members_as_percent_of_their_mean_size": 1.1}}}]}